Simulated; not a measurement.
{"material": "amorphous Hf₇₅Lu₂₅ oxide", "family": "amorphous high-κ oxides", "design": {"base": "Hf", "second": "Lu", "second_percent": 25, "third": null, "third_percent": 0, "fourth": null, "fourth_percent": 0, "nitrogen": 0}, "nominal_atomic_percent": {"Hf": 26.09, "Lu": 8.7, "O": 65.22}, "method": "One cell of this glass, which learned potentials quenched from the melt and DFT then relaxed. One cell's values scatter about the glass's. Springs kept the hot anions from pairing. So fast a quench leaves more disorder than a real glass has, and the composition may really crystallise or unmix. VASP then calculated the cells in r²SCAN+rVV10 at one k-point, without spin. A cell counts as relaxed if no force is over 0.15 eV/Å. A learned potential proposes how the ions follow a strain or a field, and directions in which it slides are pinned. That can leave one cell's modulus a fifth too high. The moduli are Voigt's averages, an upper bound. Neighbours are counted within 1.32 times the cation's usual distance to its three nearest anions, and their means are over the cations. The mean bond length averages each kind of bond's median. The formation energy is from the elements' crystals and molecules, whose runs had their own cutoff and k-meshes, with no correction. The electrons' responses are plain r²SCAN's. The spectrum is of independent electrons on a finer mesh, with the empty bands raised by HSE06's shift. Tauc's line is fitted where α is 30,000 to 200,000 per cm, and no gap is given where it ends well below the cells' lowest transitions. The index is at 633 nm, from ε∞ in a finite field, with that spectrum's dispersion.", "check_against_measurements": {"summary": "Against measurements on dense films and bulk glasses of oxides and oxynitrides, this method's mean error, and its root-mean-square error in a change, were: density 1% low and 5% (45 cases); Young's modulus 18% low and 21% (29 cases); index 1% high and 3% (34 cases); dielectric constant κ 3% low and 37% (76 cases); Tauc gap 13% low and 23% (31 cases, and 1 with no value). Over amorphous materials of all sorts, they were 1% high and 2% for 50 bond lengths, and 1% high and 13% for 53 coordination numbers. No formation energy or thermal conductivity was compared.", "properties": {"density": {"bar": "met", "least_change_taken_as_resolved": "12%"}, "Young's modulus": {"bar": "missed, with an error in a change of 21% (23% among films), against a bar of 11% and 64% for predicting no change", "least_change_taken_as_resolved": "26%"}, "refractive index": {"bar": "missed, with an error in a change of 4.1% among films, against a bar of 3.5% and 19% for predicting no change", "least_change_taken_as_resolved": "7%"}, "dielectric constant κ": {"bar": "missed, with an error in a change of 37% (45% among films), against a bar of 15% and 90% for predicting no change", "least_change_taken_as_resolved": "57%"}, "Tauc gap": {"bar": "missed, with an error in a change of 23%, against a bar of 9% and 39% for predicting no change", "least_change_taken_as_resolved": "26%"}, "mean bond length": {"bar": "missed, with an error in a change of 2.7% among films, against a bar of 2% and 22% for predicting no change", "least_change_taken_as_resolved": "4%"}, "mean coordination number": {"bar": "missed, with an error in a change of 13% (15% among films), against a bar of 10% and 69% for predicting no change", "least_change_taken_as_resolved": "17%"}}}, "atoms_in_the_cell": {"Hf": 26, "Lu": 8, "O": 64}, "density_g_per_cm3": 9.27, "youngs_modulus_gpa": 139.369, "mean_coordination": 6.294, "mean_bond_length_angstrom": 2.129, "formation_energy_ev_per_atom": -3.746, "static_dielectric_constant": 18.611, "refractive_index": 2.048, "tauc_gap_ev": 5.599, "bulk_modulus_gpa": 122.175, "shear_modulus_gpa": 53.199, "electronic_dielectric_constant": 4.077, "hse06_gap_between_levels_at_gamma_ev": 5.406, "failures": [], "structure_from_the_learned_potential": {"cubic_cell_side_angstrom": 10.889, "positions_angstrom": {"Hf": [[7.022, 3.4, 8.451], [8.876, 1.652, 2.272], [3.574, 0.973, 1.856], [7.163, 6.458, 7.608], [3.991, 2.656, 4.625], [3.943, 8.267, 7.626], [8.484, 6.147, 10.546], [9.607, 4.78, 2.307], [1.915, 0.062, 9.659], [4.599, 0.462, 7.757], [0.618, 10.499, 2.223], [4.216, 9.731, 3.874], [4.848, 8.994, 0.123], [10.809, 3.389, 10.21], [6.67, 0.606, 10.447], [2.34, 4.607, 1.866], [4.87, 5.861, 10.179], [6.82, 1.464, 5.18], [6.81, 7.086, 2.514], [0.322, 2.816, 4.545], [10.443, 8.323, 7.805], [9.02, 9.323, 0.17], [9.718, 3.866, 7.082], [4.168, 6.318, 4.582], [9.42, 6.85, 4.995], [6.748, 8.794, 5.734]], "Lu": [[1.649, 5.648, 7.277], [3.608, 3.186, 9.962], [5.908, 3.585, 1.616], [9.849, 0.719, 8.217], [1.331, 7.472, 3.051], [6.788, 4.664, 5.017], [1.422, 7.812, 10.539], [9.582, 10.366, 4.827]], "O": [[2.976, 9.999, 7.981], [7.409, 10.656, 6.166], [8.325, 7.615, 1.155], [5.894, 8.523, 3.748], [5.945, 8.19, 7.595], [1.75, 3.62, 0.092], [4.756, 1.69, 0.389], [2.582, 5.597, 3.634], [7.988, 0.63, 3.787], [2.787, 9.436, 10.769], [5.387, 7.232, 0.964], [4.446, 4.453, 5.306], [4.579, 10.039, 1.804], [6.909, 9.687, 0.448], [10.664, 1.04, 3.478], [5.872, 3.955, 10.024], [8.456, 10.817, 9.673], [8.433, 5.095, 8.706], [8.122, 5.86, 3.582], [1.84, 0.773, 0.794], [4.023, 7.628, 9.546], [5.55, 5.644, 3.173], [3.457, 5.05, 8.955], [6.261, 6.716, 5.604], [6.127, 4.778, 7.367], [7.609, 2.883, 6.357], [9.596, 10.874, 1.354], [7.237, 1.846, 1.083], [10.213, 5.325, 0.289], [3.219, 1.491, 8.73], [3.335, 6.817, 6.454], [4.715, 0.841, 3.779], [1.959, 6.494, 1.204], [9.007, 2.686, 8.766], [0.306, 4.435, 5.798], [4.729, 9.702, 5.965], [0.244, 4.418, 8.447], [7.614, 5.039, 1.204], [0.188, 8.807, 1.086], [4.989, 1.685, 6.194], [8.415, 8.52, 4.447], [3.542, 2.916, 2.595], [10.537, 6.288, 3.385], [6.187, 1.563, 8.652], [8.516, 7.88, 6.917], [4.161, 4.67, 0.796], [2.135, 2.295, 5.037], [6.671, 6.637, 9.603], [2.447, 10.579, 3.12], [8.596, 5.365, 6.15], [10.188, 2.03, 6.257], [3.156, 8.065, 4.015], [9.448, 7.821, 9.636], [5.211, 10.294, 9.46], [6.203, 2.948, 3.815], [9.127, 3.275, 3.587], [0.302, 9.801, 9.282], [0.125, 7.141, 6.223], [9.755, 2.956, 0.989], [0.508, 1.582, 9.403], [10.299, 10.034, 6.802], [0.647, 3.889, 2.773], [1.278, 7.355, 8.478], [0.148, 9.229, 3.724]]}}, "structure_relaxed_by_dft": {"cubic_cell_side_angstrom": 10.816, "positions_angstrom": {"Hf": [[6.993, 3.378, 8.403], [8.78, 1.633, 2.246], [3.527, 0.959, 1.849], [7.136, 6.437, 7.561], [3.949, 2.673, 4.608], [3.754, 8.171, 7.664], [8.462, 6.103, 10.48], [9.566, 4.724, 2.3], [1.896, 0.116, 9.605], [4.55, 0.429, 7.69], [0.575, 10.421, 2.191], [4.09, 9.689, 3.913], [4.85, 8.959, 0.183], [10.756, 3.373, 10.148], [6.614, 0.611, 10.366], [2.329, 4.556, 1.84], [4.865, 5.86, 10.157], [6.752, 1.449, 5.152], [6.845, 7.097, 2.568], [0.308, 2.742, 4.522], [10.436, 8.274, 7.715], [8.998, 9.257, 0.115], [9.677, 3.862, 7.047], [4.192, 6.351, 4.498], [9.343, 6.835, 4.932], [6.602, 8.724, 5.728]], "Lu": [[1.714, 5.565, 7.166], [3.656, 3.172, 9.864], [5.899, 3.642, 1.668], [9.78, 0.706, 8.12], [1.305, 7.428, 2.967], [6.769, 4.614, 5.009], [1.515, 7.781, 10.411], [9.42, 10.262, 4.765]], "O": [[2.886, 9.96, 7.938], [7.386, 10.564, 6.12], [8.313, 7.584, 1.142], [5.656, 8.345, 3.805], [5.795, 8.064, 7.553], [1.778, 3.559, 0.074], [4.695, 1.601, 0.353], [2.614, 5.578, 3.56], [7.845, 0.592, 3.713], [2.795, 9.469, 10.758], [5.405, 7.201, 1.012], [4.427, 4.472, 5.26], [4.555, 9.959, 1.879], [6.869, 9.635, 0.468], [10.533, 0.99, 3.468], [5.854, 3.945, 9.98], [8.38, 10.715, 9.564], [8.393, 5.067, 8.647], [8.113, 5.791, 3.566], [1.749, 0.804, 0.828], [3.938, 7.597, 9.607], [5.599, 5.58, 3.132], [3.456, 5.066, 8.871], [6.282, 6.664, 5.565], [6.101, 4.759, 7.327], [7.571, 2.86, 6.335], [9.516, 10.806, 1.301], [7.176, 1.876, 1.046], [10.188, 5.284, 0.302], [3.182, 1.499, 8.655], [3.375, 6.759, 6.362], [4.633, 0.849, 3.786], [1.972, 6.432, 1.134], [8.966, 2.679, 8.737], [0.358, 4.356, 5.77], [4.657, 9.695, 5.99], [0.263, 4.456, 8.416], [7.62, 5.01, 1.203], [0.22, 8.73, 1.05], [4.948, 1.713, 6.168], [8.188, 8.405, 4.269], [3.52, 2.902, 2.577], [10.507, 6.196, 3.387], [6.124, 1.56, 8.583], [8.454, 7.879, 6.803], [4.149, 4.652, 0.81], [2.113, 2.206, 5.023], [6.653, 6.632, 9.564], [2.371, 10.507, 3.11], [8.586, 5.348, 6.117], [10.086, 1.996, 6.219], [3.019, 8.04, 4.071], [9.443, 7.729, 9.515], [5.177, 10.203, 9.386], [6.15, 2.908, 3.799], [9.042, 3.23, 3.583], [0.286, 9.739, 9.227], [0.125, 7.025, 6.195], [9.705, 2.923, 0.991], [0.5, 1.59, 9.306], [10.266, 9.943, 6.701], [0.661, 3.808, 2.77], [1.516, 7.449, 8.277], [0.046, 9.105, 3.686]]}}, "run_times": ["melt and quench on the learned potential PET-MAD-S 1.6 (with VASP's single points, to correct its pressure), 6 runs (98 to 103 atoms): 3,678 to 25,086 s each on 4 vCPUs (AMD EPYC, Intel Xeon).", "r²SCAN+rVV10 relaxation in VASP, 6 runs (98 to 103 atoms): 1,223 to 3,238 s each on 16 vCPUs (AMD EPYC).", "r²SCAN response to a field in VASP, 4 runs (98 to 103 atoms): 2,653 to 4,739 s each on 16 vCPUs (AMD EPYC).", "r²SCAN+rVV10 force constants in VASP, 4 runs (98 to 103 atoms): 686 to 1,700 s each on 16 vCPUs (AMD EPYC, Intel Xeon).", "r²SCAN+rVV10 elastic constants in VASP, 6 runs (98 to 103 atoms): 1,211 to 3,989 s each on 16 vCPUs (AMD EPYC, Intel Xeon).", "HSE06 levels in VASP, 4 runs (98 to 103 atoms): 312 to 524 s each on 16 vCPUs (AMD EPYC, Intel Xeon).", "r²SCAN optical spectrum in VASP, 4 runs (98 to 103 atoms): 653 to 1,371 s each on 16 vCPUs (AMD EPYC, Intel Xeon)."]}